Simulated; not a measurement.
{"formula": "Ti2Mn4Zn3C3", "space_group": "C2/c", "property": "magnetic ground state among collinear orders", "method": {"name": "r²SCAN", "program": "dft", "known_error": "On metals of V to Ni other than oxides and halides in our tests, it told rightly whether a magnet has a net moment or is an antiferromagnet in 82 of 96, made strong magnets' net moments 14% too large on average, and gave moments to 13 of 22 that have no magnetic order. Its competing phases and elements may have used any of our builds. Put on one zero, their energies agreed within 0.13 meV per atom in nine of ten, but about one magnetic run in fifty ended in another state."}, "notes": ["The moments are spins alone, and a site's is that within a sphere whose radius is about 0.4 of its atom's shortest bond.", "A label such as Mn1 counts that element's sites, in the structure's order.", "Plain r²SCAN's moments in the antiferromagnetic metals that we tested were about right where the measured ones are large, but 1 to 2 μB too high where those are about 2 μB or less. Plain r²SCAN also gives moments, small or large, to many metals that have no magnetic order."], "caution": "Some of these results are doubtful; see the notes after them.", "values": {"magnetic_order": "antiferromagnetic", "kind_of_order_is_decided_in_this_method": false, "net_moment_μB_per_formula_unit": 0.0, "site_moments_μB": {"Mn1": [2.62, -2.62], "Mn2": [2.62, -2.62]}, "list_of_orders": [{"order": "parallel spins", "energy_meV_per_magnetic_atom": 0}, {"order": "the ground state's order (spins opposed in none of the Mn1–Mn2 pairs at 2.67 Å, all of the Mn2–Mn2 pairs at 2.67 Å, all of the Mn1–Mn1 pairs at 2.68 Å and none of the Mn1–Mn2 pairs at 4.33 Å)", "energy_meV_per_magnetic_atom": 6.4}, {"order": "spins opposed in all of the Mn1–Mn2 pairs at 2.67 Å, none of the Mn2–Mn2 pairs at 2.67 Å, none of the Mn1–Mn1 pairs at 2.68 Å and none of the Mn1–Mn2 pairs at 4.33 Å", "energy_meV_per_magnetic_atom": 11.0}]}, "structure": {"cell": {"a": 8.873, "b": 5.068, "c": 13.166, "beta": 103.16}, "sites": [["Ti", "8f", 0.0498, 0.0828, 0.9021], ["Mn", "8f", 0.1118, 0.4164, 0.0826], ["Mn", "8f", 0.2223, 0.4171, 0.4174], ["Zn", "4e", 0, 0.468, 0.25], ["Zn", "8f", 0.2239, 0.139, 0.2503], ["C", "4c", 0.25, 0.25, 0], ["C", "8f", 0.0821, 0.2466, 0.5]], "relaxed_in": "r²SCAN", "starting_structure": "a calculated one from the Open Quantum Materials Database"}, "ground_state": {"method": "r²SCAN", "program": "dft", "energy_above_hull_meV_per_atom": 108}, "notes_on_the_results": {"notes": ["By their coarse meshes of k-points, the list's energies can be several meV off.", "The magnetic order is undecided, since the lowest states are too close to rank with confidence. One of them has a net moment of 10.3 μB per formula unit, and the values are for another. Spins are opposed in all of the Mn2–Mn2 pairs at 2.71 Å and in none of the Mn1–Mn2 pairs at 2.72 Å.", "This is the lowest state found from 24 collinear starts. The list's distances and energies, per Mn, are from rougher runs with fewer k-points, on the structure relaxed from parallel spins. With the two compared states relaxed and with the full k-points, this state lies 3.1 meV per Mn below parallel spins. The list leaves out further states, from +14.7 up."]}}